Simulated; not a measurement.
{"fragment": "SiH2OH", "formula": "SiH3O", "face": "Ru(10-15)", "about": "Part of a network of reactions for the thermal atomic layer deposition of Ru on itself. The slab was cut from the crystal at rev-vdW-DF2's lattice (a = 2.711, c = 4.276 Å), and is 7.2 Å thick, with its lowest 50% of atoms held. It has narrow (0001) terraces, between steps of both close-packed sorts. In rev-vdW-DF2's tests of this slab with Cl, CO and an adatom, a finer k-mesh than the energies' moved an energy of adsorption by up to 0.01 eV (0.6%), a wider cell (where the site was the same) by 0.01 eV (0.6%), and more held layers by 0.13 eV (7.0%), where the percentages are of those energies' mean size.", "method": "Plane-wave PAW DFT. rev-vdW-DF2 made the structures and vibrations, from starts that learned potentials proposed, and r²SCAN+rVV10, optB88-vdW and RPBE are single points on those structures. optB88-vdW is close kin to rev-vdW-DF2, so their agreement shows little, and RPBE has no dispersion, so it binds large fragments too weakly. A star marks what is adsorbed. Each fragment is alone in its cell on a clean face, where a film that grows is crowded and rough. Energies are electronic, with no zero-point energy unless they say so. The slab is Ru80, with its lowest 40 atoms held, in a cell of 1.35 nm² by 22.5 Å, with a dipole correction. Its k-mesh is 2×2 shifted for structures and 3×3 for energies, which are extrapolated from a Gaussian smearing of 0.2 eV. Each energy had a search for lower electronic states. rev-vdW-DF2's also tested for a magnet, and the other methods have spin only where it found one. Free molecules and solids were relaxed in rev-vdW-DF2 too, in cells and meshes of their own, and each method has one cutoff for them and the slab. Atoms count as bonded within 1.22 times the sum of their covalent radii plus 0.1 Å, and hollows of different stacking aren't told apart. Wavenumbers are with the slab held still, so by the reduced mass the stretch of a bond to one of its atoms is too low, by up to about half where that atom is much the lighter.", "search": "The learned potential PET-MAD relaxed 40 starts, which were made by docking it at random sites. It then tried 16 changes to the lowest. Another learned potential relaxed 96 more starts. DFT relaxed 5 of the proposed structures. Its state came from none of those searches' starts, but from a second search or a saddle's descent.", "known_errors": ["Against 9 binding energies of H, O and small molecules on Ru, Rh and Ir, derived from measurements, the mean absolute error was 0.33 eV (29% of the mean size) in rev-vdW-DF2, 0.49 (43%) in r²SCAN+rVV10, 0.33 (29%) in optB88-vdW and 0.29 (25%) in RPBE. In rev-vdW-DF2, all of them were too strong. RPBE's error is mostly that of NH₃ and two alkanes, which it binds too weakly or not at all. In rev-vdW-DF2, 7 differences between them of over 0.2 eV (0.61 on average) were 25% off, and 100% had the right sign. So rev-vdW-DF2 missed our pass mark (0.2 eV and 25%, with differences under 50% off and 85% right in sign). Trends between faces are barely tested. No measured case had a halogen, a precursor or a large ligand, or was on Mo or a compound.", "A random 75 early fragments were searched again, about three times as hard and from another seed. In rev-vdW-DF2 that found a state over 0.1 eV lower (3% of a mean formation energy) in 6 of them, by at most 0.8 eV. The larger ones among them had had about 50 to 65 starts on PET-MAD, where later ones have 112."], "first_starts_that_became_something_else_on_PET-MAD": {"SiOH* + 2 H*": 19, "SiHOH* + H*": 8}, "formation_energy_eV": {"reaction": "H2O(g) + SiH4(g) → SiH2OH* + 1.5 H2(g)", "rev-vdW-DF2": -3.2, "r²SCAN+rVV10": -3.61, "optB88-vdW": -3.03, "RPBE": -2.42, "range": "1.19 eV, 39% of their mean size (0.58 eV without RPBE)", "signs": "agree"}, "in_rev-vdW-DF2": {"bonded": "Si to 3 Ru; H to 1 Ru (×2)", "bonds_to_the_slab_Å": {"Si3–Ru(s)": [2.34, 2.39, 2.4], "H4–Ru(s)": [1.67], "H5–Ru(s)": [1.71]}, "own_bonds_Å": {"O1–H2": 0.97, "O1–Si3": 1.65, "Si3–H5": 1.81}, "bader_charge_e": 0.17, "bader_charges_e": {"O1": -1.38, "H2": 0.58, "Si3": 1.59, "H4": -0.26, "H5": -0.36}, "work_function_eV": {"clean": 4.87, "with_it": 4.74}, "d_band_centre_of_the_bonded_atoms_when_clean_eV": -1.42, "largest_move_of_a_slab_atom_Å": 0.1, "wavenumbers_cm-1": "95 102 191 228 249 284 372 446 523 754 779 893 1668 1776 3715", "poses_and_their_eV_above_it_on_the_structures_mesh": [["Si to 3 Ru; H to 1 Ru (×2)", 0.0], ["O to 1 Ru; Si to 3 Ru; H to 1 Ru", 0.35]], "structure_Å": "O1 0.00 0.00 3.04; H2 0.49 -0.77 3.38; Si3 -0.50 -0.06 1.47; H4 1.21 0.43 0.76; H5 -1.25 1.58 1.61; Ru(s) 0.46 0.13 -0.71; Ru(s) -1.90 1.28 0.06; Ru(s) -1.59 -1.52 0.01"}, "doubts": ["Some of these results are doubtful; see the notes after them."], "notes_on_the_results": {"doubts": ["It is 0.35 eV higher in rev-vdW-DF2 in the lowest pose found with no bond past the usual limit.", "In DFT 3 of its 5 starts didn't stay whole, and the lowest of those became SiOH* + 2 H*, so this minimum may be a high and short-lived one, whose energy is no guide to how strongly the face binds it."]}, "run_times": ["a search for a fragment's poses with the learned potential PET-MAD (85 atoms): 220 s on 16 vCPUs (AMD EPYC).", "relaxations with a learned potential, and not DFT (85 atoms): 22 s on one shared H100.", "rev-vdW-DF2 relaxation of a slab, 6 runs (80 to 85 atoms): 45 to 751 s each on 16 vCPUs (AMD EPYC, Intel Xeon).", "rev-vdW-DF2 single point on a slab, with a search for lower electronic states, 3 runs (80 to 85 atoms): 29 to 825 s each on 16 vCPUs (AMD EPYC, Intel Xeon).", "r²SCAN+rVV10 single point on a slab, with a search for lower electronic states, 2 runs (80 to 85 atoms): 156 to 182 s each on 16 vCPUs (AMD EPYC).", "optB88-vdW single point on a slab, with a search for lower electronic states, 2 runs (80 to 85 atoms): 54 to 81 s each on 16 vCPUs (AMD EPYC).", "RPBE single point on a slab, with a search for lower electronic states, 2 runs (80 to 85 atoms): 37 to 46 s each on 16 vCPUs (AMD EPYC).", "rev-vdW-DF2 force constants of an adsorbate by finite differences in the DFT code (85 atoms): 537 s on 16 vCPUs (AMD EPYC)."]}